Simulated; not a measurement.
{"formula": "NbTe3", "space_group": "P2_1/m", "property": "Bader charges", "method": {"name": "r²SCAN+rVV10, with Bader's analysis of the density", "program": "our DFT code", "known_error": "In our tests on over 100 crystals, our DFT code's and VASP's mean charges of an element differed by 0.01 e in the median, and by about 0.3 e at most, in perchlorates, where our DFT code's match a calculation with all the electrons."}, "notes": ["Sites are numbered by element in the order of the structure's list, and are given only where an element's atoms differ by 0.05 e or more.", "A Bader charge is not an oxidation state: in a salt it's usually smaller, and in an alloy it also counts how the atoms share the space.", "Our own script averages the atoms' charges, and gives any maximum of the density on a bond between two like atoms of a non-metal or metalloid to those atoms.", "Electrons between the atoms, as in an electride, count as an atom's unless the density has a maximum there.", "The values leave out spin–orbit coupling."], "values": {"mean_charges_e": {"Nb": 1.29, "Te": -0.43}, "charges_of_unlike_sites_e": {"Te1": -0.34, "Te2": -0.35, "Te3": -0.6}, "mean_basin_volumes_Å3": {"Nb": 15.4, "Te": 31.3}}, "structure": {"cell": {"a": 5.911, "b": 3.708, "c": 10.08, "beta": 97.9}, "sites": [["Nb", "2e", 0.2087, 0.25, 0.3311], ["Te", "2e", 0.072, 0.25, 0.8322], ["Te", "2e", 0.5876, 0.25, 0.8332], ["Te", "2e", 0.7392, 0.25, 0.4522]], "relaxed_in": "r²SCAN+rVV10", "starting_structure": "a calculated one from the Alexandria database"}, "ground_state": {"method": "r²SCAN+rVV10", "program": "our DFT code", "energy_above_hull_meV_per_atom": 57, "magnetic_order": "none"}, "notes_on_the_results": {"notes": ["The remaining notes are on the crystal's structure and ground state.", "Another structure of this formula, one built by analogy with a form of NbSe₃, in space group P2_1/m too but with its atoms arranged differently, lies 42 meV per atom below the crystal."]}, "run_times": {"this_property": ["Our DFT code, r²SCAN+rVV10 single point with Bader charges (8 atoms, 392 k-points): 17 s on 16 vCPUs (AMD EPYC)."]}}